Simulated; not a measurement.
{"formula": "CuAlGeTe4", "space_group": "I-4", "property": "lattice thermal conductivity", "of": {"temperature_K": 300}, "method": {"name": "the phonons' Boltzmann equation with three-phonon, four-phonon and isotope scattering, and wave-like tunnelling between branches, on forces from r²SCAN+rVV10", "program": "The DFT code, phono3py 4.13 and FourPhonon 1.3, with our own scripts for the force constants", "known_error": "In our test of r²SCAN near 300 K on 44 crystals that are bonded in three dimensions, it lay typically 13% above single crystals' measured values and 50% above polycrystals', and one in ten was off by a factor of 2."}, "notes": ["The crystal is taken as perfectly ordered, and any mixing of its elements on one kind of site, as in a solid solution, would usually lower the conductivity, and greatly if their masses differ widely.", "The conductivity is a mean over directions, for the perfect lattice as it is at 0 K, whether or not that survives to this temperature.", "The force constants were fitted to the forces in 206 randomly displaced supercells, with Born charges found by perturbation theory with r²SCAN.", "The strongest bonds set the cubic forces' share, which says little of a loosely held atom.", "The carriers' medians are weighted by the heat that each mode carries, and that of the free path needn't be the product of the other two. These medians follow whichever modes still carry the heat, so more scattering can raise them.", "Branches are counted from the lowest at each wavevector.", "The phonons' mesh has 1,694 wavevectors, and a listed mode's share of the heat is that of all its equivalent wavevectors together. The modes nearest Γ also stand for the longer waves that the mesh misses, so their shares, and those of the lowest frequencies, depend on the mesh.", "Tunnelling between branches is in the conductivity, and is left out of the shares of the heat and of the medians.", "The grains' walls are taken to scatter every phonon. The values by axis within one grain include tunnelling.", "Wavevectors q are in the reciprocal axes of the conventional cell.", "The values leave out spin–orbit coupling.", "The remaining notes are on the crystal's structure and ground state.", "r²SCAN+rVV10 puts Cu's and Ag's filled d levels too high, so such a compound's gap is typically 0.6 to 1.1 eV too narrow, and can close.", "With spin–orbit coupling a gap in r²SCAN+rVV10 is usually too narrow, so it needn't be nearer the real one than the gap without."], "values": {"conductivity_W_per_m_K": 5.4, "conductivity_by_axis_W_per_m_K": {"a": 5.5, "b": 5.5, "c": 5.0}, "isotopically_pure_conductivity_W_per_m_K": 5.5, "conductivity_in_100_nm_grains_W_per_m_K": 3.0, "conductivity_by_axis_within_one_100_nm_grain_W_per_m_K": {"a": 3.1, "b": 3.1, "c": 2.7}, "frequency_below_which_heat_is_carried_in_100_nm_grains_cm-1": {"50%": 43, "90%": 74}, "percent_of_heat_by_the_lowest_three_branches_in_100_nm_grains": 72, "lattice_thermal_diffusivity_mm2_per_s": 4.0, "isochoric_heat_capacity_MJ_per_m3_K": 1.35, "heat_carriers": {"median_free_path_nm": 79, "median_speed_km_per_s": 1.7, "median_lifetime_ps": 41, "percent_of_heat_capacity_that_carries_half_the_heat": 1.6}, "frequency_below_which_heat_is_carried_cm-1": {"50%": 36, "90%": 68}, "percent_of_heat_by_frequency_cm-1": {"0 to 20": 19, "20 to 30": 17, "30 to 40": 24, "40 to 50": 18, "50 to 60": 7, "60 to 70": 7, "70 to 80": 5, "over 80": 4}, "percent_of_heat_by_branch": {"1": 32, "2": 29, "3": 22, "4": 2, "5": 3, "6": 4, "7 to 21": 8}, "modes_that_carry_the_most_heat": [{"branch": 3, "at": "q = (1/11, 0, 0)", "equivalent_wavevectors": 4, "frequency_cm-1": 17, "speed_km_per_s": 3.3, "lifetime_ps": 130, "percent_of_heat": 2.5}, {"branch": 3, "at": "q = (1/11, 0, 1/7)", "equivalent_wavevectors": 8, "frequency_cm-1": 23, "speed_km_per_s": 3.4, "lifetime_ps": 69, "percent_of_heat": 2.3}, {"branch": 1, "at": "q = (1/11, 0, 1/7)", "equivalent_wavevectors": 8, "frequency_cm-1": 11, "speed_km_per_s": 1.7, "lifetime_ps": 250, "percent_of_heat": 2.1}, {"branch": 2, "at": "q = (1/11, 0, 0)", "equivalent_wavevectors": 4, "frequency_cm-1": 12, "speed_km_per_s": 2.4, "lifetime_ps": 170, "percent_of_heat": 1.7}, {"branch": 2, "at": "q = (1/11, 0, 1/7)", "equivalent_wavevectors": 8, "frequency_cm-1": 16, "speed_km_per_s": 2.4, "lifetime_ps": 100, "percent_of_heat": 1.7}, {"branch": 3, "at": "q = (1/11, 1/11, 1/7)", "equivalent_wavevectors": 8, "frequency_cm-1": 32, "speed_km_per_s": 3.5, "lifetime_ps": 50, "percent_of_heat": 1.7}, {"branch": 1, "at": "q = (1/11, 0, 0)", "equivalent_wavevectors": 4, "frequency_cm-1": 12, "speed_km_per_s": 2.2, "lifetime_ps": 180, "percent_of_heat": 1.7}, {"branch": 3, "at": "q = (0, 0, 1/7)", "equivalent_wavevectors": 2, "frequency_cm-1": 13, "speed_km_per_s": 3.2, "lifetime_ps": 230, "percent_of_heat": 1.6}], "heat_capacity_weighted_anharmonic_linewidth_percent_of_frequency": 1.4, "cubic_forces_at_classical_thermal_displacements_percent_of_harmonic": 19, "four_phonon_percent_of_heat_carrying_phonons_scattering": 9, "tunnelling_percent_of_conductivity": 1}, "structure": {"cell": {"a": 5.917, "c": 11.634}, "sites": [["Cu", "2a", 0, 0, 0], ["Al", "2c", 0, 0.5, 0.25], ["Ge", "2b", 0, 0, 0.5], ["Te", "8g", 0.2287, 0.2659, 0.8679]], "relaxed_in": "r²SCAN+rVV10", "starting_structure": "a calculated one, made by putting other elements into a structure from the Materials Project or the Crystallography Open Database and relaxing it with the learned potential PET-OMat"}, "ground_state": {"method": "r²SCAN+rVV10", "program": "dft", "energy_above_hull_meV_per_atom": 0, "magnetic_order": "none"}, "notes_on_the_results": {"notes": ["The conductivity would be 10% higher without four-phonon scattering, and 1% lower in the relaxation-time approximation.", "Our own correction for the longest sound waves, which phono3py's mesh samples poorly, gives 9% of the conductivity.", "By the fitted force constants, the lowest optical mode at Γ is 60 cm⁻¹, moving the atoms mostly perpendicular to c, with 78% of its kinetic energy on Te and 14% on Cu; and the lowest mode of the waves that double the cell, at q = (1/2, 1/2, 0), is 41 cm⁻¹, with 76% of its kinetic energy on Te and 12% on Cu. A mode can be low because its atoms are heavy, so these shares needn't show which atom is held most loosely.", "A separate calculation of its harmonic spectrum, by frozen waves, found no imaginary mode at its own wavevectors."]}, "run_times": {"this_property": ["Drawing of randomly displaced supercells: 1 s on 4 vCPUs (AMD EPYC).", "r²SCAN+rVV10 single point, 210 runs: from 12 s (21 atoms, 32 k-points) to 57 s (35 atoms, 60 k-points) on 16 vCPUs (AMD EPYC), summing to 76 min.", "r²SCAN DFPT permittivity and Born charges with their ground state (7 atoms, 128 k-points, 432-point k-mesh for the density and further k-points of its own for the field's response): 2.3 min on 4 vCPUs (AMD EPYC 9R45).", "phono3py and FourPhonon, phonon Boltzmann transport with three-phonon scattering and randomly sampled four-phonon processes, after a fit of force constants to given forces (7 atoms, 1,694 three-phonon q-points): 5.3 min on 16 vCPUs (AMD EPYC).", "Together these used 22 vCPU-hours."]}}